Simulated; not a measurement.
{"material": "amorphous SiO₂/largely crystalline HfO₂ with an oxide layer of 50% Ba and 50% In, at 3.6×10¹⁴ cations/cm²", "family": "thinner and thicker dipole layers between amorphous silica and largely crystalline hafnia", "design": {"dopant": "Ba", "codopant": "In", "share": 50, "cations": 4}, "added_cations_1e14_per_cm2": {"Ba": 1.81, "In": 1.81}, "method": "Learned potentials made this structure. NEP89 quenched the two films, and PET-MAD relaxed them, and then, with every mass set to 25 u, melted the middle of the stack at 5000 K, held it at 3200 K for 4.5 ps, cooled it to 1400 K in 9 ps and then to 100 K, and relaxed it. r²SCAN at 500 eV (PAW, Γ point, dipole correction) then relaxed it for up to 12 steps, towards 0.12 eV/Å. Atoms tagged 0 stayed where the potentials put them, and those tagged 2 moved as one body. The undoped stacks' and crystalline oxides' values were calculated beforehand in the DFT code, with the same PAW files. A threshold shift is the vacuum step of a blank, which is the same stack with a layer of HfO₂, less this stack's. The blank's layer has as many cations as this one. What HSE06 adds to the blank is taken from a blank with eight. No cell was tested for whether bonds still join the silica to the hafnia.", "check_against_measurements": "At this dose the method failed its check. With La, Al and Y, mean shifts from the blank were 0.165 V off, where predicting no shift gives 0.166, though the three came out in the measured order. From the stack with no layer, which wasn't the check's zero, they were 0.05 V off. The measured values were interpolated or scaled from other doses, and the other elements and quantities are unchecked at this one. No measured shift was compared for Ba. No measured shift was compared for In.", "limits": "There is no silicon channel, gate metal or fixed charge, and the layer was put at the interface by hand. The potentials have no explicit long-range electrostatics. PET-MAD's energies favour large dipoles more than r²SCAN's do, so it probably exaggerates differences between layers. The slab's free faces can set its gap. The melt's height is fixed by an assumed volume for each oxide, which the added thickness mostly repeats.", "note": "This is one small glass. Its step scatters from glass to glass by 0.6 to 1.2 V, depending on the layer, so only the mean of many is a prediction. A state's shares are as the DFT code divides it among the atoms, and another division would give other shares.", "zero_of_the_shifts": "The blank only adds HfO₂ to HfO₂, which should shift nothing, yet its vacuum step lies 0.21 ± 0.05 V from that of the stack with no layer, for an unknown cause. So the zero of these shifts is unsure by about that much, and those from the blank were mostly more negative than the measured ones.", "threshold_shift_of_all_cells_V": {"mean": -0.468, "standard_error": 0.082, "cells": 128, "mean_from_the_stack_with_no_layer": -0.255}, "r2SCAN": {"vacuum_step_hafnia_less_silica_eV": -0.501, "slab_gap_eV": 2.955, "highest_filled_state_shares": {"O": 0.94, "Si": 0.0, "Hf": 0.04, "In": 0.01, "Ba": 0.01}, "lowest_empty_state_shares": {"O": 0.54, "Si": 0.02, "Hf": 0.1, "In": 0.33, "Ba": 0.01}, "threshold_shift_V": -0.842, "largest_force_left_eV_per_angstrom": 0.245, "dopants": {"Ba": {"effective_coordination_number": 5.04, "oxygen_bond_angstrom": 2.716, "share_of_its_oxygens_on_Si": 0.31, "share_of_its_oxygens_on_Hf": 0.77}, "In": {"effective_coordination_number": 4.31, "oxygen_bond_angstrom": 2.081, "share_of_its_oxygens_on_Si": 0.33, "share_of_its_oxygens_on_Hf": 0.78}}, "Si_O_Si_bridges": 45, "oxygens_on_one_Si": 6, "O_O_bonds": 0}, "structure_from_the_learned_potentials": {"cell_angstrom": [10.5, 10.5, 28.0], "elements": "O O O O O Si Si O Si Si Si O Si Si O O O Si O Si Si O O Si Si Si O O O O O Si O O O O O O O O Si O O O Si O O O O O O O O Si O O O Si Si O Si Si Si O Si O Si O O O O O Hf O O O Hf O Hf O O O O O O O Hf O O O Hf Hf O O O O Hf O O O O O O Hf Hf O Hf O Hf O O Hf O O Hf Hf O O Hf O Hf O Hf O Hf O Hf O O Hf O Hf O O Hf O O O O O O O Hf Hf O In O In Ba O O O Ba", "tags": "101011000000111100101101001100010011001110100001010111001011010010110110211222221212112212212221212111111112222111222112211211122212121221211211111111111", "positions_angstrom": [[9.639, 9.703, 9.545], [6.463, 9.793, 5.301], [8.298, 5.699, 12.26], [7.145, 3.904, 5.682], [5.54, 5.614, 12.301], [9.265, 0.667, 8.996], [5.062, 9.721, 6.139], [4.737, 3.018, 6.225], [2.286, 0.317, 6.218], [1.471, 7.931, 7.487], [6.609, 5.971, 8.574], [3.157, 4.156, 7.955], [2.077, 5.648, 11.894], [9.604, 5.69, 11.256], [1.225, 8.13, 9.094], [5.803, 2.481, 16.813], [5.326, 6.929, 8.199], [5.747, 4.28, 6.416], [2.322, 7.039, 12.622], [3.699, 2.698, 7.414], [0.027, 8.462, 10.141], [4.876, 3.351, 10.986], [3.79, 0.089, 5.582], [4.712, 4.216, 12.386], [8.681, 3.822, 6.249], [6.807, 9.943, 8.568], [9.775, 2.022, 9.78], [5.448, 10.002, 12.34], [4.597, 8.189, 6.029], [6.177, 4.528, 7.967], [0.676, 4.201, 8.593], [3.963, 2.257, 10.159], [8.748, 3.639, 7.869], [8.982, 10.395, 5.362], [9.228, 4.388, 10.358], [6.84, 5.993, 10.141], [1.889, 9.407, 6.93], [8.011, 6.479, 7.853], [3.724, 10.072, 18.598], [7.635, 0.806, 8.97], [2.162, 4.266, 9.236], [4.516, 2.015, 8.633], [6.758, 1.168, 14.485], [9.978, 0.842, 7.578], [9.97, 1.032, 5.962], [5.452, 10.163, 7.678], [8.366, 7.775, 5.539], [2.461, 2.91, 10.088], [2.732, 6.909, 7.235], [0.426, 8.934, 11.596], [0.962, 0.732, 5.354], [2.817, 9.528, 12.45], [3.847, 0.865, 10.916], [2.26, 8.427, 13.501], [9.45, 2.54, 5.602], [2.49, 1.681, 7.092], [6.903, 7.865, 12.095], [7.912, 9.303, 5.88], [6.725, 9.388, 11.576], [6.469, 9.223, 9.962], [9.066, 6.73, 6.593], [6.864, 6.319, 11.717], [4.341, 6.862, 6.89], [4.889, 5.607, 5.985], [3.952, 0.142, 12.373], [9.337, 5.275, 5.912], [9.773, 3.532, 9.104], [8.018, 10.298, 11.91], [0.046, 7.358, 6.923], [2.369, 5.516, 10.272], [9.701, 7.031, 10.359], [7.828, 9.237, 7.513], [9.699, 9.308, 21.159], [0.833, 8.838, 14.223], [5.487, 3.373, 13.5], [0.312, 0.559, 20.88], [7.03, 7.558, 22.25], [5.879, 2.308, 22.69], [4.439, 2.306, 21.17], [3.071, 9.3, 22.632], [6.355, 4.72, 17.769], [0.627, 5.809, 22.695], [0.477, 5.3, 12.055], [5.879, 5.812, 22.69], [3.774, 3.615, 15.773], [3.759, 1.172, 13.584], [7.031, 4.059, 22.255], [3.07, 5.803, 22.643], [3.271, 8.376, 14.758], [0.312, 4.057, 20.883], [9.696, 2.309, 21.162], [2.557, 6.727, 18.582], [3.034, 0.557, 20.684], [5.559, 4.056, 20.874], [3.07, 2.299, 22.648], [4.384, 2.408, 18.98], [9.698, 5.809, 21.158], [1.626, 2.219, 18.873], [0.627, 2.306, 22.699], [9.6, 2.247, 19.019], [9.676, 10.158, 16.655], [2.479, 4.9, 17.585], [0.85, 5.823, 19.218], [4.953, 2.002, 14.963], [3.256, 9.195, 16.567], [7.037, 10.071, 17.436], [1.711, 0.349, 18.919], [5.56, 7.555, 20.864], [4.442, 5.805, 21.169], [3.037, 7.544, 20.684], [8.318, 2.312, 22.627], [10.428, 7.888, 16.082], [7.038, 1.714, 18.887], [4.3, 5.705, 19.102], [1.779, 7.554, 22.269], [1.777, 4.053, 22.275], [8.287, 4.058, 20.671], [8.923, 7.374, 17.017], [0.606, 3.973, 18.44], [8.287, 0.563, 20.67], [7.028, 0.559, 22.253], [9.298, 4.55, 17.9], [0.145, 1.324, 15.937], [8.318, 9.309, 22.62], [7.781, 3.326, 17.91], [0.717, 3.185, 16.345], [8.711, 0.479, 18.48], [3.034, 4.046, 20.691], [0.628, 9.306, 22.697], [4.444, 9.305, 21.161], [4.094, 7.669, 17.438], [1.779, 0.554, 22.271], [4.578, 0.291, 16.196], [0.315, 7.559, 20.875], [4.467, 4.03, 17.805], [5.879, 9.308, 22.683], [8.319, 5.812, 22.622], [10.195, 9.76, 19.1], [8.289, 7.556, 20.668], [1.728, 0.326, 16.833], [8.537, 8.881, 14.614], [5.557, 0.558, 20.868], [7.885, 10.447, 15.576], [5.355, 0.864, 18.035], [8.645, 1.825, 16.647], [9.714, 9.62, 13.064], [0.769, 6.219, 15.351], [1.998, 4.67, 15.525], [6.798, 7.203, 18.19], [3.106, 4.576, 12.638], [1.554, 8.159, 17.395], [9.763, 1.0, 14.174], [7.88, 2.356, 12.5]]}, "structure_after_r2SCAN": {"cell_angstrom": [10.5, 10.5, 28.0], "elements": "O O O O O Si Si O Si Si Si O Si Si O O O Si O Si Si O O Si Si Si O O O O O Si O O O O O O O O Si O O O Si O O O O O O O O Si O O O Si Si O Si Si Si O Si O Si O O O O O Hf O O O Hf O Hf O O O O O O O Hf O O O Hf Hf O O O O Hf O O O O O O Hf Hf O Hf O Hf O O Hf O O Hf Hf O O Hf O Hf O Hf O Hf O Hf O O Hf O Hf O O Hf O O O O O O O Hf Hf O In O In Ba O O O Ba", "tags": "101011000000111100101101001100010011001110100001010111001011010010110110211222221212112212212221212111111112222111222112211211122212121221211211111111111", "positions_angstrom": [[9.717, 9.69, 9.512], [6.463, 9.793, 5.301], [8.364, 5.729, 12.258], [7.145, 3.904, 5.682], [5.626, 5.542, 12.35], [9.286, 0.647, 9.004], [5.062, 9.721, 6.139], [4.737, 3.018, 6.225], [2.286, 0.317, 6.218], [1.471, 7.931, 7.487], [6.609, 5.971, 8.574], [3.157, 4.156, 7.955], [2.175, 5.563, 11.916], [9.678, 5.699, 11.277], [1.272, 8.096, 9.088], [6.272, 2.229, 16.731], [5.326, 6.929, 8.199], [5.747, 4.28, 6.416], [2.529, 6.971, 12.542], [3.699, 2.698, 7.414], [0.099, 8.467, 10.141], [4.834, 3.47, 10.83], [3.79, 0.089, 5.582], [4.816, 4.131, 12.333], [8.681, 3.822, 6.249], [6.807, 9.943, 8.568], [9.782, 2.022, 9.777], [5.652, 10.138, 12.334], [4.597, 8.189, 6.029], [6.177, 4.528, 7.967], [0.676, 4.201, 8.593], [3.955, 2.269, 10.152], [8.748, 3.639, 7.869], [8.982, 10.395, 5.362], [9.288, 4.397, 10.374], [6.858, 5.97, 10.141], [1.889, 9.407, 6.93], [8.011, 6.479, 7.853], [4.374, 9.861, 18.442], [7.658, 0.796, 8.962], [2.164, 4.222, 9.237], [4.516, 2.015, 8.633], [7.262, 1.287, 14.399], [9.978, 0.842, 7.578], [9.97, 1.032, 5.962], [5.452, 10.163, 7.678], [8.366, 7.775, 5.539], [2.417, 2.833, 10.045], [2.732, 6.909, 7.235], [0.578, 8.923, 11.567], [0.962, 0.732, 5.354], [3.009, 9.462, 12.414], [3.911, 0.952, 11.027], [2.493, 8.329, 13.458], [9.45, 2.54, 5.602], [2.49, 1.681, 7.092], [6.878, 7.847, 12.085], [7.912, 9.303, 5.88], [6.865, 9.388, 11.567], [6.509, 9.215, 9.96], [9.066, 6.73, 6.593], [6.903, 6.299, 11.724], [4.341, 6.862, 6.89], [4.889, 5.607, 5.985], [4.1, 0.138, 12.432], [9.337, 5.275, 5.912], [9.779, 3.534, 9.101], [8.23, 10.21, 11.805], [0.046, 7.358, 6.923], [2.418, 5.436, 10.292], [9.764, 7.046, 10.386], [7.828, 9.237, 7.513], [10.37, 9.02, 21.07], [1.045, 8.628, 14.196], [5.652, 3.129, 13.251], [0.983, 0.27, 20.79], [7.702, 7.269, 22.161], [6.55, 2.019, 22.6], [5.111, 2.018, 21.081], [3.742, 9.011, 22.543], [7.087, 4.457, 17.704], [1.298, 5.52, 22.606], [0.549, 5.305, 12.087], [6.551, 5.523, 22.6], [4.418, 3.494, 15.685], [3.908, 1.031, 13.751], [7.703, 3.77, 22.166], [3.741, 5.514, 22.554], [3.535, 8.286, 14.682], [0.984, 3.768, 20.794], [10.368, 2.02, 21.073], [3.282, 6.486, 18.515], [3.705, 0.268, 20.595], [6.231, 3.768, 20.784], [3.742, 2.01, 22.559], [5.036, 2.193, 18.934], [10.369, 5.52, 21.069], [2.303, 1.883, 18.748], [1.299, 2.017, 22.61], [10.288, 1.986, 18.975], [10.161, 9.994, 16.509], [3.181, 4.624, 17.546], [1.668, 5.558, 19.227], [5.395, 1.834, 14.89], [3.957, 8.988, 16.477], [7.635, 9.884, 17.445], [2.344, 0.008, 18.804], [6.232, 7.266, 20.775], [5.114, 5.516, 21.08], [3.708, 7.256, 20.594], [8.99, 2.023, 22.538], [11.202, 7.838, 16.215], [7.677, 1.528, 18.846], [5.032, 5.479, 19.014], [2.451, 7.265, 22.18], [2.449, 3.765, 22.186], [8.958, 3.77, 20.581], [9.614, 7.216, 16.87], [1.393, 3.717, 18.444], [8.958, 0.274, 20.581], [7.699, 0.27, 22.164], [10.078, 4.415, 18.057], [0.69, 1.146, 15.836], [8.99, 9.02, 22.531], [8.572, 3.194, 18.07], [1.342, 2.993, 16.277], [9.323, 0.253, 18.412], [3.706, 3.757, 20.602], [1.3, 9.017, 22.607], [5.115, 9.016, 21.072], [4.774, 7.379, 17.199], [2.451, 0.266, 22.182], [5.338, -0.014, 16.042], [0.986, 7.27, 20.786], [5.163, 3.792, 17.731], [6.551, 9.02, 22.594], [8.99, 5.523, 22.533], [10.8, 9.498, 18.98], [8.961, 7.267, 20.578], [2.277, 0.058, 16.679], [8.498, 8.984, 14.424], [6.229, 0.27, 20.779], [8.275, 10.485, 15.54], [6.0, 0.671, 17.974], [9.265, 1.724, 16.661], [9.912, 9.539, 13.075], [1.551, 6.169, 15.498], [2.611, 4.496, 15.49], [7.453, 6.992, 18.016], [3.199, 4.477, 12.68], [2.291, 8.089, 17.601], [10.177, 0.896, 14.127], [8.201, 2.317, 12.39]]}, "run_times": ["melt and quench of 2 cells with the learned potential PET-MAD, 64 runs (153 atoms): 2,117 to 4,718 s each on 4 vCPUs (AMD EPYC, Intel Xeon).", "r²SCAN relaxation, 128 runs (153 atoms): 93 to 873 s each on 16 vCPUs (AMD EPYC, Intel Xeon).", "HSE06 single point, 4 runs (153 atoms): 339 to 853 s each on 16 vCPUs (AMD EPYC, Intel Xeon)."]}